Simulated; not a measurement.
{"formula": "Tl3AsS3", "space_group": "R3m", "property": "electronic permittivity and Born charges", "method": {"name": "HSE06 perturbation theory, with the ions held, on the structure from r²SCAN+rVV10", "program": "dft", "known_error": "In our tests of HSE06 on 19 crystals without moments, the electronic permittivity was typically 2% from the measured one, and at worst 35% too low."}, "notes": ["The indices and the reflectance, at normal incidence, hold well below the gap and above the vibrations, and the polarisability is by Clausius and Mossotti's relation. A single permittivity is a mean over directions, and the single index and the reflectance follow from the mean electronic permittivity. The principal indices are listed lowest first, and the birefringence is their spread.", "Tensors have x along a and y in the plane of a and b, and a Born tensor is that of the atom at its site's listed position, with a row for each direction of the field.", "The structure's stability wasn't tested in HSE06.", "The values leave out spin–orbit coupling.", "The remaining notes are on the crystal's structure and ground state.", "Without spin–orbit coupling, a narrow gap in r²SCAN+rVV10 of a compound of Sb, Te, Hg or Tl can be too wide as well as too narrow."], "caution": "Some of these results are doubtful; see the notes after them.", "values": {"electronic_permittivity": 8.53, "refractive_index": 2.92, "principal_refractive_indices": [2.788, 2.983, 2.983], "birefringence": 0.195, "reflectance_below_the_gap": 0.24, "electronic_polarisability_Å3_per_formula_unit": 31.6, "electronic_permittivity_tensor": [[8.9, 0, 0], [0, 8.9, 0], [0, 0, 7.78]], "born_charges_e": [{"site": "Tl", "mean": 2.08, "tensor": [[2.06, -0.01, 0.57], [-0.01, 2.05, -0.33], [0.39, -0.22, 2.14]]}, {"site": "As", "mean": 1.79, "tensor": [[2.6, 0, 0], [0, 2.6, 0], [0, 0, 0.16]]}, {"site": "S", "mean": -2.68, "tensor": [[-2.79, -0.22, 0.88], [-0.22, -3.05, -0.51], [0.1, -0.06, -2.19]]}]}, "structure": {"cell": {"a": 9.561, "c": 7.005}, "sites": [["Tl", "9b", 0.1289, 0.8711, 0], ["As", "3a", 0, 0, 0.575], ["S", "9b", 0.1227, 0.8773, 0.4344]], "relaxed_in": "r²SCAN+rVV10", "starting_structure": "a measured one from the Crystallography Open Database"}, "ground_state": {"method": "r²SCAN+rVV10", "program": "dft", "energy_above_hull_meV_per_atom": 0, "magnetic_order": "none"}, "notes_on_the_results": {"notes": ["Those differ slightly, which adds to the error of any difference between the runs, and can by itself fail a check.", "The field's first k-mesh was too coarse, so HSE06's response is from a finer one.", "Where the gap without exact exchange is narrow or closed, as it is here, HSE06's electronic permittivity can be far off."]}, "run_times": {"this_property": ["HSE06 single point (7 atoms, 54 k-points): 13 s on 16 vCPUs (AMD EPYC).", "HSE06 DFPT permittivity and Born charges with their ground state (7 atoms, 54 k-points): 5.6 min on 16 vCPUs (AMD EPYC).", "r²SCAN DFPT permittivity and Born charges with their ground state (7 atoms, 54 k-points): 76 s on 4 vCPUs (AMD EPYC).", "r²SCAN DFPT permittivity and Born charges with their ground state (7 atoms, 180 k-points, further k-points of its own for the field's response): 19 s on 16 vCPUs (AMD EPYC).", "HSE06 DFPT permittivity and Born charges with their ground state (7 atoms, 176 k-points, further k-points of its own for the field's response): 78 s on 32 vCPUs (AMD EPYC).", "Together these used 2.4 vCPU-hours."]}}